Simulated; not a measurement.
{"step": "Ru(CH3C(CH2)C(CH2)CH2)* → Ru* + CH3C(CH2)C(CH2)CH2*", "face": "RuAl(100)", "about": "Part of a network of reactions for the thermal atomic layer deposition of RuAl on itself. The slab was cut from the crystal at rev-vdW-DF2's lattice (a = 2.993 Å), and is 8.8 Å thick, with its lowest 57% of atoms held and Al outermost. In rev-vdW-DF2 it had the lowest surface energy of 8 endings of 5 low-index faces that aren't polar, each in its smallest cell, at chemical potentials midway between those of the film's equilibria with its two neighbouring solids. In rev-vdW-DF2's tests of this slab with Cl, CO and an adatom, a finer k-mesh than the energies' moved an energy of adsorption by up to 0.02 eV (0.9%), a wider cell (where the site was the same) by 0.02 eV (0.9%), and more held layers by 0.02 eV (1.2%), where the percentages are of those energies' mean size.", "method": "Plane-wave PAW DFT in our DFT code. rev-vdW-DF2 made the structures and vibrations, from starts that learned potentials proposed, and r²SCAN+rVV10, optB88-vdW and RPBE are single points on those structures. optB88-vdW is close kin to rev-vdW-DF2, so their agreement shows little, and RPBE has no dispersion, so it binds large fragments too weakly. A star marks what is adsorbed. Each fragment is alone in its cell on a clean face, where a film that grows is crowded and rough. Energies are electronic, with no zero-point energy unless they say so. The slab is Al48Ru36, with its lowest 48 atoms held, in a cell of 1.07 nm² by 27.5 Å, with a dipole correction. Its k-mesh is 2×2 shifted for structures and 3×3 for energies, which are extrapolated from a Gaussian smearing of 0.2 eV. Each energy had a search for lower electronic states. rev-vdW-DF2's also tested for a magnet, and the other methods have spin only where it found one. Wavenumbers are with the slab held still, so by the reduced mass the stretch of a bond to one of its atoms is too low, by up to about half where that atom is much the lighter. Reactants and products are each at their lowest found, and apart, from runs that aren't among those timed here. Atoms count as bonded within 1.22 times the sum of their covalent radii plus 0.1 Å, and hollows of different stacking aren't told apart.", "search": "The learned potential PET-MAD began 64 scans, and refined the lowest, which it also tried at 24 other places. Another learned potential climbed from 32 copies of the lowest tops. DFT tried 2 of the lowest paths, and a lower one may exist. Moves between sites and conformers are taken to be faster than the step. One calculator jumped between all these structures, which is the likely cause of any warning on its trajectory's energy.", "known_errors": ["Against 15 barriers of small molecules on Ru, Rh, Ir and NiAl, derived from measurements (three are those of functionals that match molecular beams, one of them RPBE), the mean absolute error was 0.41 eV (46% of the mean size) in rev-vdW-DF2, 0.50 (55%) in r²SCAN+rVV10, 0.35 (39%) in optB88-vdW and 0.16 (18%) in RPBE. On average rev-vdW-DF2 put the 7 from the gas 0.56 eV (77%) too low, the 5 splittings on the surface 0.29 eV (31%) too low and the 3 recombinations 0.28 eV (22%) too high. In rev-vdW-DF2, 29 differences between them of over 0.2 eV (0.87 on average) were 58% off, and 86% had the right sign. So rev-vdW-DF2 missed our pass mark (0.2 eV and 25%, with differences under 50% off and 85% right in sign). RPBE met it. Trends between faces are barely tested. No measured case had a halogen, a precursor or a large ligand, or was on Mo or a silicide.", "In all 26 whole reactions that were checked against tabulated enthalpies (of metal halides, carbonyls and RuO₄), all four methods put the way from the gaseous precursor to the film too far uphill, by a mean 1.6 to 1.9 eV a molecule (47% to 57% of the mean size). Their spread doesn't show this error, and how it's shared among the steps is unknown.", "A random 162 steps were searched again on PET-MAD alone, about three times as hard and from another seed. In rev-vdW-DF2 its top was over 0.1 eV lower (about 14% of a typical barrier) in 24, and that much higher in 11. Only 10 of the lower ones were converged saddles that lead to the products, and those were at most 0.5 eV lower.", "As a test of the program alone, VASP made r²SCAN+rVV10 single points on the same structures for 1099 steps of smaller fragments without spin. Its barriers differed from our DFT code's by a mean 0.004 eV (0.6% of their mean size), and by at most 0.03."], "outcome": "The top is a saddle that was converged on DFT's forces, with a negative curvature along its mode. DFT relaxations from its two sides gave the structures before and after it. Those could stop at 0.05 eV/Å, so either may be a shelf and no true minimum. It's the highest point of a path of several stages, not all of which DFT followed. The reactants are still whole on both sides of this saddle, so it only changes how they're bound. A further search went on from there towards the products, and its top lies 0.32 eV lower in rev-vdW-DF2.", "top_above_the_reactants_eV": {"rev-vdW-DF2": 1.47, "r²SCAN+rVV10": 1.46, "optB88-vdW": 1.45, "RPBE": 1.32, "range": "0.15 eV, 11% of their mean size (0.02 eV without RPBE)"}, "reaction_energy_eV": {"rev-vdW-DF2": 0.57, "r²SCAN+rVV10": 0.84, "optB88-vdW": 0.48, "RPBE": 0.5, "range": "0.36 eV, 60% of their mean size (0.36 eV without RPBE)", "signs": "agree"}, "rates": {"about": "By transition-state theory, at kT/h over the highest in free energy of the top and the two sides, with no tunnelling, diffusion or count of equivalent paths. Where two fragments meet, a constant is per site, and is to be multiplied by both coverages. The adsorbate's atoms vibrate harmonically on a rigid slab, with imaginary modes and those under 50 cm⁻¹ raised to that, which understates the entropy of what is loosely bound.", "°C": [200, 300, 400], "forward": {"rev-vdW-DF2_zero_point_change_to_the_top_eV": -0.02, "rev-vdW-DF2_prefactor_over_the_top_at_300_°C_per_s": "5.0e+13", "log10_rate_constant_per_s": {"rev-vdW-DF2": [-1.9, 0.9, 2.8], "r²SCAN+rVV10": [-1.7, 1.0, 2.9], "optB88-vdW": [-1.6, 1.1, 3.0], "RPBE": [-0.2, 2.3, 4.0], "range": [1.7, 1.4, 1.2], "range_without_RPBE": [0.3, 0.2, 0.2]}}, "backward": {"rev-vdW-DF2_zero_point_change_to_the_top_eV": -0.01, "rev-vdW-DF2_prefactor_over_the_top_at_300_°C_per_s": "1.3e+14", "log10_rate_constant_per_s": {"rev-vdW-DF2": [4.6, 6.3, 7.5], "r²SCAN+rVV10": [7.5, 8.8, 9.6], "optB88-vdW": [3.9, 5.7, 7.0], "RPBE": [5.4, 7.0, 8.1], "range": [3.6, 3.1, 2.6], "range_without_RPBE": [3.6, 3.1, 2.6]}}}, "in_rev-vdW-DF2": {"apart": {"Ru(CH3C(CH2)C(CH2)CH2)*": "Ru to 4 Al and 1 Ru; C to 1 Al (×2)", "Ru*": "Ru to 4 Al and 1 Ru", "CH3C(CH2)C(CH2)CH2*": "C to 1 Al (×4)"}, "along_the_path": {"before": {"eV_against_the_top_on_the_structures_mesh": -1.05, "parting_Ru1–C6_Å": 2.15, "bonded": "Ru to 4 Al and 1 Ru"}, "top": {"eV_against_the_top_on_the_structures_mesh": 0.0, "parting_Ru1–C6_Å": 2.08, "bonded": "Ru to 4 Al and 1 Ru"}, "after": {"eV_against_the_top_on_the_structures_mesh": -0.8, "parting_Ru1–C6_Å": 2.1, "bonded": "Ru to 4 Al and 1 Ru; C to 1 Al (×2)"}}, "at_the_top": {"bonds_to_the_slab_Å": {"Ru1–Al(s)": [2.49, 2.5, 2.5, 2.51], "Ru1–Ru(s)": [2.95]}, "own_bonds_Å": {"C2–C5": 1.37, "Ru1–C6": 2.08, "C5–C6": 1.47, "C5–C9": 1.48, "C9–C10": 1.36, "C9–C13": 1.5}, "bader_charge_e": -1.96, "bader_charges_e": {"Ru1": -1.56, "C2": -0.09, "C5": -0.02, "C6": -0.19, "C9": -0.01, "C10": -0.18, "C13": 0.02}, "work_function_eV": {"clean": 3.36, "with_it": 3.49}, "d_band_centre_of_the_bonded_atoms_when_clean_eV": -1.24, "largest_move_of_a_slab_atom_Å": 0.16, "wavenumbers_cm-1": "55i 48 60 73 105 124 134 162 171 217 307 330 383 436 451 481 554 597 662 724 750 811 825 916 930 956 983 1010 1014 1166 1306 1348 1356 1370 1403 1422 1441 1525 1562 2771 2918 2974 3013 3038 3043 3057 3128 3146", "structure_Å": "Ru1 0.00 0.00 1.53; C2 1.52 -1.98 3.61; H3 2.28 -2.76 3.68; H4 1.86 -0.96 3.81; C5 0.21 -2.23 3.31; C6 -0.72 -1.10 3.14; H7 -1.78 -1.32 3.28; H8 -0.43 -0.22 3.78; C9 -0.25 -3.62 3.14; C10 -1.52 -3.94 2.77; H11 -2.29 -3.17 2.63; H12 -1.87 -4.97 2.80; C13 0.72 -4.74 3.41; H14 1.08 -4.71 4.45; H15 1.61 -4.67 2.75; H16 0.25 -5.72 3.24; Ru(s) -0.02 0.00 -1.42; Al(s) -0.51 2.00 0.13; Al(s) 2.04 0.32 0.10; Al(s) -2.00 -0.41 0.11; Al(s) 0.37 -1.99 0.07"}}, "run_times": ["a search for a fragment's poses with the learned potential PET-MAD (100 atoms): 681 s on 16 vCPUs (AMD EPYC).", "a search for a step's saddles with the learned potential PET-MAD, 2 runs (100 atoms): 1,589 to 3,537 s each on 16 vCPUs (AMD EPYC).", "rev-vdW-DF2 search for a saddle and its ends in our DFT code, with the learned potential PET-MAD choosing the steps, 2 runs (100 atoms): 511 to 1,713 s each on 16 vCPUs (AMD EPYC).", "rev-vdW-DF2 relaxation of a slab in our DFT code (84 atoms): 28 s on 16 vCPUs (AMD EPYC).", "rev-vdW-DF2 single point on a slab in our DFT code, with a search for lower electronic states, 3 runs (84 to 100 atoms): 16 to 306 s each on 16 vCPUs (AMD EPYC).", "r²SCAN+rVV10 single point on a slab in our DFT code, with a search for lower electronic states, 2 runs (84 to 100 atoms): 105 to 173 s each on 16 vCPUs (AMD EPYC).", "optB88-vdW single point on a slab in our DFT code, with a search for lower electronic states, 2 runs (84 to 100 atoms): 30 to 50 s each on 16 vCPUs (AMD EPYC).", "RPBE single point on a slab in our DFT code, with a search for lower electronic states, 2 runs (84 to 100 atoms): 25 to 41 s each on 16 vCPUs (AMD EPYC).", "searches for saddles and their ends with a learned potential, and not DFT (100 atoms): 27 s on one shared H100.", "rev-vdW-DF2 force constants of an adsorbate by finite differences in our DFT code, 3 runs (100 atoms): 490 to 754 s each on 16 vCPUs (AMD EPYC)."]}